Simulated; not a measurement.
{"formula": "RbK2NpO5", "space_group": "Immm", "property": "refractive index and optical absorption", "method": {"name": "r²SCAN with spin–orbit coupling, by independent particles, with the shift that would give HSE06's gap without the coupling, and without excitons, local fields or phonons", "program": "dft", "known_error": "In our tests it missed 15 measured gaps of compounds of Tl, Pb or Bi by 0.4 eV on average, mostly too low, and eight refractive indices were 4% too high."}, "notes": ["Each transition is smeared by 0.1 eV, which limits how well an onset is placed.", "The remaining notes are on the crystal's structure and ground state.", "Where empty 5f levels set the gap, that in r²SCAN can be far narrower than a hybrid functional's, and we haven't tested it against measurement.", "With spin–orbit coupling a gap in r²SCAN is usually too narrow, so it needn't be nearer the real one than the gap without."], "caution": "Some of these results are doubtful; see the notes after them.", "values": {"refractive_index_at_long_wavelengths": 1.83, "electronic_permittivity": 3.35, "refractive_index_at_589_nm": 1.89, "refractive_index_at_589_nm_by_polarisation": {"along a": 1.89, "along b": 1.88, "along c": 1.89}, "birefringence_at_long_wavelengths": 0.028, "birefringence_at_589_nm": 0.018, "abbe_number": 17, "onset_of_direct_absorption_at_1_per_μm_eV": 2.91, "onset_above_band_gap_eV": 0.14, "onset_of_direct_absorption_at_10_per_μm_eV": 4.17, "direct_absorption_at_589_nm_per_μm": 0, "efficiency_of_an_ideal_solar_cell_0.5_μm_thick_by_direct_absorption_percent": 5.0}, "structure": {"cell": {"a": 4.338, "b": 6.308, "c": 12.246}, "sites": [["Rb", "2a", 0, 0, 0], ["K", "4j", 0.5, 0, 0.2751], ["Np", "2c", 0.5, 0.5, 0], ["O", "2d", 0.5, 0, 0.5], ["O", "8l", 0, 0.2153, 0.3862]], "relaxed_in": "r²SCAN", "starting_structure": "a calculated one from the Alexandria database"}, "ground_state": {"method": "r²SCAN", "program": "dft", "energy_above_hull_meV_per_atom": 0, "magnetic_order": "none"}, "notes_on_the_results": {"notes": ["Every transition is moved up by 1.81 eV, which without the coupling would make the least direct gap 3.19 eV, as in HSE06. The coupling narrows r²SCAN's least direct gap by 0.34 eV, to 1.04 eV, which the shift makes 2.85 eV. It narrows r²SCAN's band gap by 0.39 eV, and the same change turns the 3.16 eV in HSE06 into 2.77 eV.", "Some polarisation reaches 1 per μm at 2.85 eV, and at 3.44 eV all of them do, a spread of 0.59 eV. By axis, it is first reached at 2.85 eV along a, 3.44 eV along b and 3.44 eV along c.", "Up to 10 eV, the mean ε₂, smoothed by 0.1 eV, has 7 peaks, of which the lowest in energy and the most prominent are 0.47 at 3.7 eV, 2.3 at 4.3 eV, 4.9 at 8.5 eV and 4.1 at 9.8 eV.", "Sunlight (AM1.5G) offers 3.3 mA/cm² above the band gap of 2.77 eV, of which a film 500 nm thick on a mirror, with no reflection at its front, absorbs 2.2 by direct transitions. With only the radiative loss of a perfect absorber with that gap, a film's efficiency would be 5.0%. That is as uncertain as the absorption near the edge.", "Without the coupling, by the same functional and shift, absorption would reach 1 per μm at 4.09 eV, which is 0.93 eV above its band gap of 3.16 eV; the spread between polarisations would be 0.11 eV; the index at 589 nm would be 1.89; the Abbe number would be 20.3; a film's efficiency would be 0.4%.", "With an empty 5f shell, the real absorption can begin far under HSE06's gap. UO₃'s begins about 1 eV under it (Wei et al., Chem. Sci. 16, 6744, 2025), and uranyl salts absorb from 2.5 eV (Skrodzki et al., Sci. Rep. 8, 11629, 2018), though our HSE06 gives UO₂F₂ a gap of 5.0 eV. The shift exceeds the unshifted direct gap with the coupling, so the strength of the absorption near the edge is uncertain. r²SCAN misplaces the f levels of Np, so the transitions from or to them are unreliable.", "HSE06's own gap with the coupling is 2.64 eV, where this spectrum takes 2.77."]}, "run_times": {"this_property": ["r²SCAN single point (9 atoms, 72 k-points): 13 s on 4 vCPUs (Intel Xeon).", "HSE06 single point with band energies (9 atoms, 135 k-points, bands at 8 k-points): 3.0 min on 16 vCPUs (Intel Xeon).", "r²SCAN+SOC single point with band energies (9 atoms, 72 k-points, with a search for the band edges over many further k-points): 89 s on 16 vCPUs (Intel Xeon).", "r²SCAN+SOC single point with independent-particle optics (9 atoms, 243 k-points, 6,561-point k-mesh for the optics, 92 empty bands): 11 min on 32 vCPUs (AMD EPYC).", "r²SCAN single point with independent-particle optics (9 atoms, 243 k-points, 6,561-point k-mesh for the optics, 46 empty bands): 3.7 min on 16 vCPUs (Intel Xeon).", "r²SCAN single point with independent-particle optics (9 atoms, 120 k-points, 46 empty bands, k·p interpolation between the k-points): 4.8 min on 4 vCPUs (Intel Xeon).", "Together these used 8.2 vCPU-hours."]}}